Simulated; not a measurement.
{"formula": "KTiIO6", "space_group": "P312", "property": "relaxed structure and formation energy", "method": {"name": "r²SCAN", "program": "dft", "known_error": "On oxides and halides in our tests, it missed measured formation enthalpies by 0.07 eV per atom and volumes by 1% on average. Its competing phases and elements may have used any of our builds. Put on one zero, their energies agreed within 0.13 meV per atom in nine of ten, but about one magnetic run in fifty ended in another state."}, "notes": ["A learned potential took the relaxation's first steps, and DFT finished it. No distortion of lower symmetry was looked for, except any that an order of spins or orbitals brings, so the crystal may be unstable against one.", "The values with spin–orbit coupling rest on a further run, with no atom moved. All the others leave it out.", "The hull is built from a list of measured and predicted phases of these elements, in the same method. Most of those were relaxed by a learned potential and then loosely by DFT, which in a few left the potential's cell as it was.", "In our tests the cohesive energies of 22 transition metals missed by 0.4 eV per atom on average, and a compound carries its elements' errors in proportion.", "Our list of phases has no other structure of this formula, so none was compared.", "The gap in r²SCAN is typically 20 to 30% too narrow, by our tests."], "structure": {"cell": {"a": 5.17, "c": 5.934}, "sites": [["K", "1a", 0, 0, 0], ["Ti", "1d", "1/3", "2/3", 0.5], ["I", "1f", "2/3", "1/3", 0.5], ["O", "6l", 0.3924, 0.0124, 0.6803]], "relaxed_in": "r²SCAN", "before_relaxation": {"source": "a calculated one, made by putting other elements into a structure from the Materials Project or the Crystallography Open Database and relaxing it with the learned potential PET-OMat", "space_group": "P312", "cell": {"a": 5.234, "c": 6.048}, "sites": [["K", "1a", 0, 0, 0], ["Ti", "1d", "1/3", "2/3", 0.5], ["I", "1f", "2/3", "1/3", 0.5], ["O", "6l", 0.3948, 0.0107, 0.6803]]}}, "values": {"formation_energy_eV_per_atom": -1.653, "energy_above_hull_meV_per_atom": 12, "cohesive_energy_eV_per_atom": 4.3, "band_gap_eV": 2.57, "gap_is_direct": false, "least_direct_gap_eV": 2.77, "density_g_per_cm3": 3.75, "volume_Å3_per_atom": 15.26, "magnetic_order": "none", "formation_energy_with_spin_orbit_eV_per_atom": -1.643, "band_gap_with_spin_orbit_eV": 2.58, "least_direct_gap_with_spin_orbit_eV": 2.77, "dimensions_of_bonding": 3, "is_polar": false, "nearest_neighbours_Å": {"I–O": 1.89, "Ti–O": 1.97, "K–O": 2.75}, "neighbours": {"K": "6 O at 2.75 Å [KO₆ octahedron, angles 78 to 104°]", "Ti": "6 O at 1.97 Å [TiO₆ octahedron, angles 77 to 99°]", "I": "6 O at 1.89 Å [IO₆ octahedron, angles 81 to 99°]", "O": "1 I at 1.89 Å, 1 Ti at 1.97 Å (I–O–Ti 101°) and 1 K at 2.75 Å"}, "lowest_mixture_of_other_formulas": [{"formula": "KIO3", "space_group": "R3", "share_of_atoms": 0.556, "formation_energy_eV_per_atom": -0.994, "structure_is_from": "the Materials Project"}, {"formula": "TiO2", "space_group": "I4_1/amd", "share_of_atoms": 0.333, "formation_energy_eV_per_atom": -3.326, "structure_is_from": "the Materials Project"}, {"formula": "O2", "space_group": "C2/m", "share_of_atoms": 0.111, "formation_energy_eV_per_atom": -0.028, "structure_is_from": "the Materials Project"}], "energy_above_that_mixture_meV_per_atom": 12}, "notes_on_the_results": {"notes": ["Through its 6 O, Ti shares edges with 3 I. Through its 6 O, I shares edges with 3 Ti. That count leaves out K.", "The formation energy is relative to bcc K, ω-Ti (lower in r²SCAN than its usual form), solid I₂ and O₂ molecules.", "The TiO₂ in the mixture lies 14 meV per atom below its usual form, which is in space group P4_2/mnm (COD 9001681).", "The relaxed crystal is itself among the listed phases, one from Alexandria.", "No moments survive from a start with parallel spins.", "The band gap is indirect, from M to Γ. The least direct gap lies at Γ."]}, "run_times": {"relaxation_and_ground_state": ["The learned potential PET-MAD, first guess at the structure, which DFT may not use (9 atoms): 12 s on 4 vCPUs (AMD EPYC).", "r²SCAN single point, 3 runs (9 atoms): from 9 s (4×4×4 k-mesh) to 15 s (7×7×7 k-mesh) on 4 vCPUs (Intel Xeon), summing to 35 s.", "r²SCAN relaxation (9 atoms, 81 k-points, 6 steps): 14 s on 4 vCPUs (Intel Xeon).", "r²SCAN single point with band energies, 2 runs (9 atoms, 81 k-points): 10 s (bands at 9 k-points) and 17 s (bands at 67 k-points) on 4 vCPUs (Intel Xeon).", "r²SCAN+SOC single point with band energies (9 atoms, 4×4×4 k-mesh, bands at 8 k-points): 20 s on 4 vCPUs (Intel Xeon).", "Together these used 7.2 vCPU-minutes."]}}